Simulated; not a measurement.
{"material": "amorphous Y₀.₆Nb₀.₄O₁.₁₆N₀.₅ on GaN", "family": "amorphous insulators on GaN and silicon carbide", "design": {"channel": "GaN", "host": "Y", "guest": "Nb", "share": 0.4, "nitrogen": 0.3}, "what": "one periodic stack of amorphous Y₀.₆Nb₀.₄O₁.₁₆N₀.₅ and GaN(0001), with two interfaces", "formula": "Ga120Nb16Y24H18N142O52", "method": "Quenched from the melt with the learned potential PET-MAD, and partly relaxed in r²SCAN with the channel's inner planes held. The barriers use this stack's line-up, HSE06 edges for the channel, and dielectric-dependent PBE0 edges for the vibrating glass. The channel is two mirrored halves, whose backs are capped with hydrogen and face each other across a gap.", "check_against_measurements": {"summary": "Barriers for holes were compared with 18 photoemission values from three groups, mostly of simple oxides on GaN. A change of insulator within one group's values was 0.63 eV off, against 1.03 eV for predicting no change, but among the metal oxides alone it was hardly better than predicting no change. Barriers for electrons failed the same check (1.6 eV off, no better than no change), and oxynitrides, the interface's own dipole and the other properties are unchecked.", "properties": {"barrier for holes": {"bar": "missed, with an error in a change of 0.63 eV, where 0.5 was allowed and predicting no change gives 1.03", "least_change_taken_as_resolved": "0.65 eV"}}, "failed": {"barrier for electrons": "an error in a change of 1.63 eV, against a bar of 0.50 and 1.60 for predicting no change"}}, "known_limit": "Against 12 measured cases on GaN and SiC, ten of this method's conduction edges were within about 0.8 eV, as often high as low. MgO's was about 3 eV too low, and that of an oxide of Al and Ti 1.5 eV too high. So a change in the barrier for electrons between insulators was no better than predicting none.", "caveats": ["By our own rule, a cell is partly crystallised if its cations' strongest Bragg peak is over half a perfect crystal's. Glassy ones have 0.15 to 0.4 of it, and some lie between.", "The hybrid's gaps of these glasses can miss those of real films by about 2 eV either way. Silica's is 9.9 eV against a measured 8.9 (Afanas'ev and Stesmans, 2000), and MgO's barriers on GaN are 2.3 eV for holes and 0.1 for electrons, against a measured 1.2 and 2.8 (Supardan and colleagues, 2019)."], "quench_ps": 13.8, "partly_crystallised": false, "strongest_bragg_peak_of_the_cations": 0.243, "barriers_ev": {"electrons": 0.944, "holes": -0.041}, "r2scan_gap_at_one_k_point_ev": 1.684, "largest_force_left_ev_angstrom": 0.266, "structure_from_learned_potential": {"lattice_angstrom": [[9.567, 5.524, 0.0], [-9.567, 5.524, 0.0], [0.0, 0.0, 47.042]], "sites_fractional": [["Ga", 0.9974, 0.4993, 0.595], ["Ga", 0.1696, 0.8261, 0.5963], ["Ga", 0.9973, 0.9968, 0.5975], ["Ga", 0.1706, 0.3345, 0.5878], ["Ga", 0.3229, 0.6557, 0.6004], ["Ga", 0.3358, 0.1649, 0.5957], ["Ga", 0.5056, 0.5034, 0.5951], ["Ga", 0.6649, 0.8372, 0.5961], ["Ga", 0.4995, 0.0005, 0.5959], ["Ga", 0.6682, 0.3379, 0.5943], ["Ga", 0.839, 0.6729, 0.6005], ["Ga", 0.8413, 0.1699, 0.5963], ["N", 0.1662, 0.6604, 0.5821], ["N", 0.3338, 0.9984, 0.5823], ["N", 0.1674, 0.1645, 0.5833], ["N", 0.3374, 0.5019, 0.5819], ["N", 0.4908, 0.8274, 0.5845], ["N", 0.4985, 0.333, 0.5822], ["N", 0.6717, 0.6721, 0.5835], ["N", 0.835, 0.0013, 0.5823], ["N", 0.6707, 0.169, 0.5832], ["N", 0.8326, 0.5044, 0.5826], ["N", 0.0054, 0.8345, 0.5834], ["N", 0.0032, 0.3343, 0.5813], ["Ga", 0.1674, 0.6662, 0.5412], ["Ga", 0.3331, 0.9989, 0.541], ["Ga", 0.1663, 0.1637, 0.5405], ["Ga", 0.336, 0.5032, 0.5402], ["Ga", 0.4982, 0.8319, 0.5421], ["Ga", 0.4996, 0.3334, 0.5407], ["Ga", 0.6691, 0.6683, 0.5418], ["Ga", 0.8337, 0.9999, 0.5412], ["Ga", 0.6671, 0.1668, 0.5412], ["Ga", 0.8334, 0.502, 0.5413], ["Ga", 0.0002, 0.8325, 0.542], ["Ga", 0.9984, 0.3334, 0.5397], ["N", 0.0, 0.5, 0.5276], ["N", 0.1667, 0.8333, 0.5276], ["N", 0.0, 0.0, 0.5276], ["N", 0.1667, 0.3333, 0.5276], ["N", 0.3333, 0.6667, 0.5276], ["N", 0.3333, 0.1667, 0.5276], ["N", 0.5, 0.5, 0.5276], ["N", 0.6667, 0.8333, 0.5276], ["N", 0.5, 0.0, 0.5276], ["N", 0.6667, 0.3333, 0.5276], ["N", 0.8333, 0.6667, 0.5276], ["N", 0.8333, 0.1667, 0.5276], ["Ga", 0.0, 0.5, 0.486], ["Ga", 0.1667, 0.8333, 0.486], ["Ga", 0.0, 0.0, 0.486], ["Ga", 0.1667, 0.3333, 0.486], ["Ga", 0.3333, 0.6667, 0.486], ["Ga", 0.3333, 0.1667, 0.486], ["Ga", 0.5, 0.5, 0.486], ["Ga", 0.6667, 0.8333, 0.486], ["Ga", 0.5, 0.0, 0.486], ["Ga", 0.6667, 0.3333, 0.486], ["Ga", 0.8333, 0.6667, 0.486], ["Ga", 0.8333, 0.1667, 0.486], ["N", 0.1667, 0.6667, 0.4724], ["N", 0.3333, 1.0, 0.4724], ["N", 0.1667, 0.1667, 0.4724], ["N", 0.3333, 0.5, 0.4724], ["N", 0.5, 0.8333, 0.4724], ["N", 0.5, 0.3333, 0.4724], ["N", 0.6667, 0.6667, 0.4724], ["N", 0.8333, 1.0, 0.4724], ["N", 0.6667, 0.1667, 0.4724], ["N", 0.8333, 0.5, 0.4724], ["N", 0.0, 0.8333, 0.4724], ["N", 1.0, 0.3333, 0.4724], ["Ga", 0.1667, 0.6667, 0.4308], ["Ga", 0.3333, 1.0, 0.4308], ["Ga", 0.1667, 0.1667, 0.4308], ["Ga", 0.3333, 0.5, 0.4308], ["Ga", 0.5, 0.8333, 0.4308], ["Ga", 0.5, 0.3333, 0.4308], ["Ga", 0.6667, 0.6667, 0.4308], ["Ga", 0.8333, 1.0, 0.4308], ["Ga", 0.6667, 0.1667, 0.4308], ["Ga", 0.8333, 0.5, 0.4308], ["Ga", 0.0, 0.8333, 0.4308], ["Ga", 1.0, 0.3333, 0.4308], ["N", 0.0, 0.5, 0.4172], ["N", 0.1667, 0.8333, 0.4172], ["N", 0.0, 0.0, 0.4172], ["N", 0.1667, 0.3333, 0.4172], ["N", 0.3333, 0.6667, 0.4172], ["N", 0.3333, 0.1667, 0.4172], ["N", 0.5, 0.5, 0.4172], ["N", 0.6667, 0.8333, 0.4172], ["N", 0.5, 0.0, 0.4172], ["N", 0.6667, 0.3333, 0.4172], ["N", 0.8333, 0.6667, 0.4172], ["N", 0.8333, 0.1667, 0.4172], ["Ga", 0.0, 0.5, 0.3756], ["Ga", 0.1667, 0.8333, 0.3756], ["Ga", 0.0, 0.0, 0.3756], ["Ga", 0.1667, 0.3333, 0.3756], ["Ga", 0.3333, 0.6667, 0.3756], ["Ga", 0.3333, 0.1667, 0.3756], ["Ga", 0.5, 0.5, 0.3756], ["Ga", 0.6667, 0.8333, 0.3756], ["Ga", 0.5, 0.0, 0.3756], ["Ga", 0.6667, 0.3333, 0.3756], ["Ga", 0.8333, 0.6667, 0.3756], ["Ga", 0.8333, 0.1667, 0.3756], ["N", 0.1667, 0.6667, 0.362], ["N", 0.3333, 1.0, 0.362], ["N", 0.1667, 0.1667, 0.362], ["N", 0.3333, 0.5, 0.362], ["N", 0.5, 0.8333, 0.362], ["N", 0.5, 0.3333, 0.362], ["N", 0.6667, 0.6667, 0.362], ["N", 0.8333, 1.0, 0.362], ["N", 0.6667, 0.1667, 0.362], ["N", 0.8333, 0.5, 0.362], ["N", 0.0, 0.8333, 0.362], ["N", 1.0, 0.3333, 0.362], ["H", 0.3333, 1.0, 0.3403], ["H", 0.1667, 0.1667, 0.3403], ["H", 0.3333, 0.5, 0.3403], ["H", 0.5, 0.8333, 0.3403], ["H", 0.6667, 0.6667, 0.3403], ["H", 0.6667, 0.1667, 0.3403], ["H", 0.8333, 0.5, 0.3403], ["H", 0.0, 0.8333, 0.3403], ["H", 1.0, 0.3333, 0.3403], ["Ga", 0.0014, 0.502, 0.0009], ["Ga", 0.1753, 0.8389, 0.9945], ["Ga", 0.9963, 0.0013, 0.0058], ["Ga", 0.1711, 0.3373, 0.0026], ["Ga", 0.3369, 0.6694, 0.0079], ["Ga", 0.3334, 0.1664, 0.9961], ["Ga", 0.5047, 0.5067, 0.9992], ["Ga", 0.6776, 0.8445, 0.9993], ["Ga", 0.506, 0.0014, 0.9983], ["Ga", 0.6615, 0.333, 0.9969], ["Ga", 0.8365, 0.6697, 0.9993], ["Ga", 0.8336, 0.176, 0.0034], ["N", 0.1694, 0.673, 0.0128], ["N", 0.3373, 0.0027, 0.0113], ["N", 0.1686, 0.1666, 0.013], ["N", 0.3379, 0.503, 0.015], ["N", 0.5063, 0.8347, 0.0143], ["N", 0.4953, 0.3341, 0.0121], ["N", 0.6718, 0.6731, 0.0134], ["N", 0.8367, 0.0097, 0.0164], ["N", 0.6629, 0.1706, 0.0141], ["N", 0.8321, 0.5, 0.0129], ["N", 0.0071, 0.8374, 0.012], ["N", 0.0057, 0.3395, 0.0156], ["Ga", 0.1651, 0.6679, 0.0555], ["Ga", 0.3339, 0.0005, 0.0535], ["Ga", 0.1688, 0.1672, 0.0556], ["Ga", 0.3348, 0.4994, 0.0566], ["Ga", 0.5031, 0.836, 0.056], ["Ga", 0.4996, 0.3328, 0.054], ["Ga", 0.6673, 0.6674, 0.0547], ["Ga", 0.8328, 0.0008, 0.057], ["Ga", 0.665, 0.1676, 0.0552], ["Ga", 0.8317, 0.4988, 0.0545], ["Ga", 0.0012, 0.8321, 0.0549], ["Ga", 0.0005, 0.3342, 0.0562], ["N", 0.0, 0.5, 0.0688], ["N", 0.1667, 0.8333, 0.0688], ["N", 0.0, 0.0, 0.0688], ["N", 0.1667, 0.3333, 0.0688], ["N", 0.3333, 0.6667, 0.0688], ["N", 0.3333, 0.1667, 0.0688], ["N", 0.5, 0.5, 0.0688], ["N", 0.6667, 0.8333, 0.0688], ["N", 0.5, 0.0, 0.0688], ["N", 0.6667, 0.3333, 0.0688], ["N", 0.8333, 0.6667, 0.0688], ["N", 0.8333, 0.1667, 0.0688], ["Ga", 0.0, 0.5, 0.1104], ["Ga", 0.1667, 0.8333, 0.1104], ["Ga", 0.0, 0.0, 0.1104], ["Ga", 0.1667, 0.3333, 0.1104], ["Ga", 0.3333, 0.6667, 0.1104], ["Ga", 0.3333, 0.1667, 0.1104], ["Ga", 0.5, 0.5, 0.1104], ["Ga", 0.6667, 0.8333, 0.1104], ["Ga", 0.5, 0.0, 0.1104], ["Ga", 0.6667, 0.3333, 0.1104], ["Ga", 0.8333, 0.6667, 0.1104], ["Ga", 0.8333, 0.1667, 0.1104], ["N", 0.1667, 0.6667, 0.124], ["N", 0.3333, 1.0, 0.124], ["N", 0.1667, 0.1667, 0.124], ["N", 0.3333, 0.5, 0.124], ["N", 0.5, 0.8333, 0.124], ["N", 0.5, 0.3333, 0.124], ["N", 0.6667, 0.6667, 0.124], ["N", 0.8333, 1.0, 0.124], ["N", 0.6667, 0.1667, 0.124], ["N", 0.8333, 0.5, 0.124], ["N", 0.0, 0.8333, 0.124], ["N", 1.0, 0.3333, 0.124], ["Ga", 0.1667, 0.6667, 0.1656], ["Ga", 0.3333, 1.0, 0.1656], ["Ga", 0.1667, 0.1667, 0.1656], ["Ga", 0.3333, 0.5, 0.1656], ["Ga", 0.5, 0.8333, 0.1656], ["Ga", 0.5, 0.3333, 0.1656], ["Ga", 0.6667, 0.6667, 0.1656], ["Ga", 0.8333, 1.0, 0.1656], ["Ga", 0.6667, 0.1667, 0.1656], ["Ga", 0.8333, 0.5, 0.1656], ["Ga", 0.0, 0.8333, 0.1656], ["Ga", 1.0, 0.3333, 0.1656], ["N", 0.0, 0.5, 0.1792], ["N", 0.1667, 0.8333, 0.1792], ["N", 0.0, 0.0, 0.1792], ["N", 0.1667, 0.3333, 0.1792], ["N", 0.3333, 0.6667, 0.1792], ["N", 0.3333, 0.1667, 0.1792], ["N", 0.5, 0.5, 0.1792], ["N", 0.6667, 0.8333, 0.1792], ["N", 0.5, 0.0, 0.1792], ["N", 0.6667, 0.3333, 0.1792], ["N", 0.8333, 0.6667, 0.1792], ["N", 0.8333, 0.1667, 0.1792], ["Ga", 0.0, 0.5, 0.2208], ["Ga", 0.1667, 0.8333, 0.2208], ["Ga", 0.0, 0.0, 0.2208], ["Ga", 0.1667, 0.3333, 0.2208], ["Ga", 0.3333, 0.6667, 0.2208], ["Ga", 0.3333, 0.1667, 0.2208], ["Ga", 0.5, 0.5, 0.2208], ["Ga", 0.6667, 0.8333, 0.2208], ["Ga", 0.5, 0.0, 0.2208], ["Ga", 0.6667, 0.3333, 0.2208], ["Ga", 0.8333, 0.6667, 0.2208], ["Ga", 0.8333, 0.1667, 0.2208], ["N", 0.1667, 0.6667, 0.2344], ["N", 0.3333, 1.0, 0.2344], ["N", 0.1667, 0.1667, 0.2344], ["N", 0.3333, 0.5, 0.2344], ["N", 0.5, 0.8333, 0.2344], ["N", 0.5, 0.3333, 0.2344], ["N", 0.6667, 0.6667, 0.2344], ["N", 0.8333, 1.0, 0.2344], ["N", 0.6667, 0.1667, 0.2344], ["N", 0.8333, 0.5, 0.2344], ["N", 0.0, 0.8333, 0.2344], ["N", 1.0, 0.3333, 0.2344], ["H", 0.3333, 1.0, 0.2561], ["H", 0.1667, 0.1667, 0.2561], ["H", 0.3333, 0.5, 0.2561], ["H", 0.5, 0.8333, 0.2561], ["H", 0.6667, 0.6667, 0.2561], ["H", 0.6667, 0.1667, 0.2561], ["H", 0.8333, 0.5, 0.2561], ["H", 0.0, 0.8333, 0.2561], ["H", 1.0, 0.3333, 0.2561], ["O", 0.6442, 0.0468, 0.91], ["Y", 0.8349, 0.5034, 0.9376], ["Y", 0.7235, 0.638, 0.7306], ["O", 0.5274, 0.0425, 0.6358], ["Y", 0.7457, 0.582, 0.8691], ["O", 0.3695, 0.9965, 0.9027], ["O", 0.5052, 0.5314, 0.9607], ["Nb", 0.8762, 0.4383, 0.83], ["O", 0.6694, 0.8778, 0.6345], ["O", 0.7467, 0.9836, 0.6854], ["O", 0.4074, 0.6087, 0.794], ["O", 0.6457, 0.3591, 0.6344], ["Nb", 0.4569, 0.8924, 0.8312], ["O", 0.3138, 0.1623, 0.9563], ["Y", 0.9028, 0.7669, 0.7937], ["N", 0.8144, 0.2687, 0.8081], ["O", 0.7525, 0.8528, 0.7275], ["Y", 0.4295, 0.8608, 0.9245], ["O", 0.2007, 0.7383, 0.742], ["O", 0.4986, 0.5146, 0.634], ["O", 0.2508, 0.4003, 0.8485], ["N", 0.8373, 0.2107, 0.964], ["Y", 0.4098, 0.4772, 0.7602], ["Y", 0.3318, 0.252, 0.8556], ["O", 0.8031, 0.8566, 0.8233], ["N", 0.2026, 0.8062, 0.6356], ["Y", 0.8059, 0.8355, 0.6609], ["Nb", 0.1276, 0.185, 0.778], ["O", 0.3448, 0.1465, 0.6352], ["O", 0.0752, 0.569, 0.6843], ["O", 0.9611, 0.1106, 0.8476], ["Nb", 0.7662, 0.0494, 0.9394], ["O", 0.2976, 0.3692, 0.9013], ["O", 0.5735, 0.5916, 0.8467], ["O", 0.9532, 0.6352, 0.8976], ["N", 0.6637, 0.6556, 0.7813], ["Y", 0.9983, 0.5646, 0.7315], ["O", 0.8429, 0.5891, 0.8241], ["O", 0.0885, 0.9696, 0.7763], ["O", 0.973, 0.4662, 0.6329], ["O", 0.4287, 0.7587, 0.6802], ["Nb", 0.0175, 0.3233, 0.9452], ["N", 0.0043, 0.4061, 0.9088], ["O", 0.5377, 0.7415, 0.9124], ["O", 0.3388, 0.0093, 0.768], ["N", 0.2841, 0.3921, 0.6786], ["O", 0.0174, 0.2414, 0.7012], ["Nb", 0.1803, 0.2237, 0.7048], ["Nb", 0.0773, 0.5731, 0.8887], ["N", 0.6804, 0.2081, 0.6781], ["Nb", 0.9837, 0.9482, 0.855], ["N", 0.7553, 0.9008, 0.9623], ["Nb", 0.5924, 0.7064, 0.8118], ["Y", 0.6354, 0.2931, 0.7229], ["O", 0.865, 0.8134, 0.8799], ["N", 0.9549, 0.1487, 0.9228], ["O", 0.537, 0.9711, 0.962], ["Y", 0.0721, 0.3823, 0.6604], ["Y", 0.842, 0.5084, 0.66], ["O", 0.6434, 0.3464, 0.9581], ["Nb", 0.5714, 0.8173, 0.7127], ["Nb", 0.5255, 0.2049, 0.6577], ["N", 0.5723, 0.8836, 0.8012], ["Y", 0.1623, 0.9175, 0.7355], ["N", 0.9267, 0.1254, 0.7736], ["Nb", 0.9495, 0.3248, 0.7776], ["Nb", 0.2418, 0.7336, 0.6673], ["O", 0.3895, 0.0675, 0.8357], ["Y", 0.2193, 0.5405, 0.8188], ["Y", 0.2058, 0.9959, 0.9252], ["O", 0.4494, 0.6701, 0.7374], ["O", 0.6245, 0.0389, 0.8492], ["Y", 0.5732, 0.1529, 0.8801], ["N", 0.8721, 0.1835, 0.6367], ["N", 0.1607, 0.3696, 0.7839], ["O", 0.4859, 0.2872, 0.8861], ["O", 0.2006, 0.8503, 0.9557], ["N", 0.0452, 0.4899, 0.8514], ["N", 0.1051, 0.0328, 0.6981], ["Y", 0.7838, 0.0531, 0.8181], ["O", 0.0055, 0.4943, 0.9619], ["O", 0.238, 0.8732, 0.6906], ["Y", 0.3981, 0.8312, 0.764], ["O", 0.2867, 0.8258, 0.8065], ["O", 0.7941, 0.5039, 0.7065], ["N", 0.8603, 0.323, 0.7428], ["O", 0.4531, 0.2315, 0.6909], ["Y", 0.8268, 0.0943, 0.7285], ["Y", 0.0786, 0.2716, 0.8816], ["N", 0.2818, 0.5877, 0.6397], ["N", 0.2393, 0.2417, 0.7438], ["O", 0.9384, 0.7176, 0.7468], ["O", 0.1803, 0.3565, 0.9638], ["O", 0.2639, 0.669, 0.8998], ["N", 0.8534, 0.6873, 0.6403], ["O", 0.0214, 0.5175, 0.7925], ["O", 0.0006, 0.9948, 0.6365], ["O", 0.6671, 0.5325, 0.9121], ["O", 0.751, 0.3737, 0.8614], ["Nb", 0.4212, 0.5646, 0.6631], ["O", 0.5622, 0.4254, 0.7416], ["Y", 0.1648, 0.9735, 0.657], ["Y", 0.4123, 0.5864, 0.8812], ["Y", 0.4582, 0.3553, 0.9307], ["N", 0.5767, 0.9687, 0.7308], ["O", 0.1423, 0.0795, 0.8789], ["O", 0.2578, 0.1821, 0.8083], ["Y", 0.6765, 0.702, 0.9379], ["Nb", 0.7066, 0.0693, 0.6548], ["N", 0.4041, 0.7224, 0.8466], ["Nb", 0.2517, 0.9941, 0.8055], ["N", 0.0768, 0.8899, 0.8292], ["O", 0.6059, 0.6643, 0.6862], ["O", 0.8443, 0.6725, 0.9605]]}, "structure_after_r2scan": {"lattice_angstrom": [[9.567, 5.524, 0.0], [-9.567, 5.524, 0.0], [0.0, 0.0, 47.042]], "sites_fractional": [["Ga", 0.9933, 0.4968, 0.5959], ["Ga", 0.1671, 0.8249, 0.5975], ["Ga", 0.0007, 0.9958, 0.5969], ["Ga", 0.1696, 0.3346, 0.5895], ["Ga", 0.3167, 0.649, 0.6013], ["Ga", 0.3356, 0.1639, 0.5945], ["Ga", 0.5017, 0.4998, 0.5961], ["Ga", 0.6642, 0.8336, 0.5967], ["Ga", 0.4974, 0.9966, 0.5952], ["Ga", 0.6669, 0.3367, 0.5948], ["Ga", 0.8351, 0.6716, 0.6012], ["Ga", 0.8395, 0.1655, 0.5972], ["N", 0.1629, 0.6584, 0.5828], ["N", 0.3318, 0.9948, 0.582], ["N", 0.1678, 0.1655, 0.5829], ["N", 0.3362, 0.5005, 0.582], ["N", 0.4894, 0.8238, 0.5848], ["N", 0.4989, 0.333, 0.5819], ["N", 0.6674, 0.668, 0.5838], ["N", 0.8352, 0.9984, 0.5825], ["N", 0.6694, 0.1669, 0.5835], ["N", 0.8305, 0.5034, 0.5827], ["N", 0.0033, 0.8309, 0.5833], ["N", 0.0008, 0.3322, 0.5821], ["Ga", 0.167, 0.6661, 0.5418], ["Ga", 0.3326, 0.998, 0.541], ["Ga", 0.1662, 0.1646, 0.5406], ["Ga", 0.3358, 0.5028, 0.5407], ["Ga", 0.4979, 0.8309, 0.5424], ["Ga", 0.5001, 0.334, 0.5408], ["Ga", 0.6684, 0.6675, 0.5422], ["Ga", 0.8337, 0.9996, 0.5415], ["Ga", 0.6673, 0.1669, 0.5415], ["Ga", 0.8331, 0.5021, 0.5416], ["Ga", 1.0, 0.8316, 0.5422], ["Ga", 0.9985, 0.3334, 0.5404], ["N", 0.0, 0.5, 0.5276], ["N", 0.1667, 0.8333, 0.5276], ["N", 0.0, 0.0, 0.5276], ["N", 0.1667, 0.3333, 0.5276], ["N", 0.3333, 0.6667, 0.5276], ["N", 0.3333, 0.1667, 0.5276], ["N", 0.5, 0.5, 0.5276], ["N", 0.6667, 0.8333, 0.5276], ["N", 0.5, 0.0, 0.5276], ["N", 0.6667, 0.3333, 0.5276], ["N", 0.8333, 0.6667, 0.5276], ["N", 0.8333, 0.1667, 0.5276], ["Ga", 0.0, 0.5, 0.486], ["Ga", 0.1667, 0.8333, 0.486], ["Ga", 0.0, 0.0, 0.486], ["Ga", 0.1667, 0.3333, 0.486], ["Ga", 0.3333, 0.6667, 0.486], ["Ga", 0.3333, 0.1667, 0.486], ["Ga", 0.5, 0.5, 0.486], ["Ga", 0.6667, 0.8333, 0.486], ["Ga", 0.5, 0.0, 0.486], ["Ga", 0.6667, 0.3333, 0.486], ["Ga", 0.8333, 0.6667, 0.486], ["Ga", 0.8333, 0.1667, 0.486], ["N", 0.1667, 0.6667, 0.4724], ["N", 0.3333, 1.0, 0.4724], ["N", 0.1667, 0.1667, 0.4724], ["N", 0.3333, 0.5, 0.4724], ["N", 0.5, 0.8333, 0.4724], ["N", 0.5, 0.3333, 0.4724], ["N", 0.6667, 0.6667, 0.4724], ["N", 0.8333, 1.0, 0.4724], ["N", 0.6667, 0.1667, 0.4724], ["N", 0.8333, 0.5, 0.4724], ["N", 0.0, 0.8333, 0.4724], ["N", 1.0, 0.3333, 0.4724], ["Ga", 0.1667, 0.6667, 0.4308], ["Ga", 0.3333, 1.0, 0.4308], ["Ga", 0.1667, 0.1667, 0.4308], ["Ga", 0.3333, 0.5, 0.4308], ["Ga", 0.5, 0.8333, 0.4308], ["Ga", 0.5, 0.3333, 0.4308], ["Ga", 0.6667, 0.6667, 0.4308], ["Ga", 0.8333, 1.0, 0.4308], ["Ga", 0.6667, 0.1667, 0.4308], ["Ga", 0.8333, 0.5, 0.4308], ["Ga", 0.0, 0.8333, 0.4308], ["Ga", 1.0, 0.3333, 0.4308], ["N", 0.0, 0.5, 0.4172], ["N", 0.1667, 0.8333, 0.4172], ["N", 0.0, 0.0, 0.4172], ["N", 0.1667, 0.3333, 0.4172], ["N", 0.3333, 0.6667, 0.4172], ["N", 0.3333, 0.1667, 0.4172], ["N", 0.5, 0.5, 0.4172], ["N", 0.6667, 0.8333, 0.4172], ["N", 0.5, 0.0, 0.4172], ["N", 0.6667, 0.3333, 0.4172], ["N", 0.8333, 0.6667, 0.4172], ["N", 0.8333, 0.1667, 0.4172], ["Ga", 0.0, 0.5, 0.3756], ["Ga", 0.1667, 0.8333, 0.3756], ["Ga", 0.0, 0.0, 0.3756], ["Ga", 0.1667, 0.3333, 0.3756], ["Ga", 0.3333, 0.6667, 0.3756], ["Ga", 0.3333, 0.1667, 0.3756], ["Ga", 0.5, 0.5, 0.3756], ["Ga", 0.6667, 0.8333, 0.3756], ["Ga", 0.5, 0.0, 0.3756], ["Ga", 0.6667, 0.3333, 0.3756], ["Ga", 0.8333, 0.6667, 0.3756], ["Ga", 0.8333, 0.1667, 0.3756], ["N", 0.1667, 0.6667, 0.362], ["N", 0.3333, 1.0, 0.362], ["N", 0.1667, 0.1667, 0.362], ["N", 0.3333, 0.5, 0.362], ["N", 0.5, 0.8333, 0.362], ["N", 0.5, 0.3333, 0.362], ["N", 0.6667, 0.6667, 0.362], ["N", 0.8333, 1.0, 0.362], ["N", 0.6667, 0.1667, 0.362], ["N", 0.8333, 0.5, 0.362], ["N", 0.0, 0.8333, 0.362], ["N", 1.0, 0.3333, 0.362], ["H", 0.3333, 1.0, 0.3403], ["H", 0.1667, 0.1667, 0.3403], ["H", 0.3333, 0.5, 0.3403], ["H", 0.5, 0.8333, 0.3403], ["H", 0.6667, 0.6667, 0.3403], ["H", 0.6667, 0.1667, 0.3403], ["H", 0.8333, 0.5, 0.3403], ["H", 0.0, 0.8333, 0.3403], ["H", 1.0, 0.3333, 0.3403], ["Ga", 0.9986, 0.5001, 0.0003], ["Ga", 0.1767, 0.8394, 0.9933], ["Ga", 0.9971, 0.0006, 0.0059], ["Ga", 0.1679, 0.3356, 0.0014], ["Ga", 0.3349, 0.6676, 0.0073], ["Ga", 0.3317, 0.1647, 0.9968], ["Ga", 0.5051, 0.5075, 0.9989], ["Ga", 0.6742, 0.8398, 0.9985], ["Ga", 0.5043, 0.0007, 0.9982], ["Ga", 0.6589, 0.331, 0.9977], ["Ga", 0.8339, 0.667, 0.9979], ["Ga", 0.8307, 0.1741, 0.0036], ["N", 0.1677, 0.6718, 0.0124], ["N", 0.3361, 0.0012, 0.0116], ["N", 0.1675, 0.167, 0.0134], ["N", 0.3355, 0.5009, 0.0144], ["N", 0.5043, 0.8334, 0.014], ["N", 0.4938, 0.3342, 0.0126], ["N", 0.672, 0.6726, 0.0134], ["N", 0.8347, 0.0067, 0.0156], ["N", 0.6604, 0.1686, 0.0147], ["N", 0.8303, 0.4991, 0.013], ["N", 0.006, 0.8353, 0.0112], ["N", 0.0035, 0.3379, 0.0154], ["Ga", 0.1648, 0.6679, 0.055], ["Ga", 0.3337, 0.0003, 0.0534], ["Ga", 0.1687, 0.1676, 0.0554], ["Ga", 0.3345, 0.4989, 0.056], ["Ga", 0.5028, 0.8357, 0.0556], ["Ga", 0.4992, 0.3331, 0.054], ["Ga", 0.6676, 0.6674, 0.0545], ["Ga", 0.8324, 0.0006, 0.0564], ["Ga", 0.6644, 0.1674, 0.0553], ["Ga", 0.8314, 0.4989, 0.0543], ["Ga", 0.001, 0.8313, 0.0543], ["Ga", 0.0005, 0.3343, 0.0559], ["N", 0.0, 0.5, 0.0688], ["N", 0.1667, 0.8333, 0.0688], ["N", 0.0, 0.0, 0.0688], ["N", 0.1667, 0.3333, 0.0688], ["N", 0.3333, 0.6667, 0.0688], ["N", 0.3333, 0.1667, 0.0688], ["N", 0.5, 0.5, 0.0688], ["N", 0.6667, 0.8333, 0.0688], ["N", 0.5, 0.0, 0.0688], ["N", 0.6667, 0.3333, 0.0688], ["N", 0.8333, 0.6667, 0.0688], ["N", 0.8333, 0.1667, 0.0688], ["Ga", 0.0, 0.5, 0.1104], ["Ga", 0.1667, 0.8333, 0.1104], ["Ga", 0.0, 0.0, 0.1104], ["Ga", 0.1667, 0.3333, 0.1104], ["Ga", 0.3333, 0.6667, 0.1104], ["Ga", 0.3333, 0.1667, 0.1104], ["Ga", 0.5, 0.5, 0.1104], ["Ga", 0.6667, 0.8333, 0.1104], ["Ga", 0.5, 0.0, 0.1104], ["Ga", 0.6667, 0.3333, 0.1104], ["Ga", 0.8333, 0.6667, 0.1104], ["Ga", 0.8333, 0.1667, 0.1104], ["N", 0.1667, 0.6667, 0.124], ["N", 0.3333, 1.0, 0.124], ["N", 0.1667, 0.1667, 0.124], ["N", 0.3333, 0.5, 0.124], ["N", 0.5, 0.8333, 0.124], ["N", 0.5, 0.3333, 0.124], ["N", 0.6667, 0.6667, 0.124], ["N", 0.8333, 1.0, 0.124], ["N", 0.6667, 0.1667, 0.124], ["N", 0.8333, 0.5, 0.124], ["N", 0.0, 0.8333, 0.124], ["N", 1.0, 0.3333, 0.124], ["Ga", 0.1667, 0.6667, 0.1656], ["Ga", 0.3333, 1.0, 0.1656], ["Ga", 0.1667, 0.1667, 0.1656], ["Ga", 0.3333, 0.5, 0.1656], ["Ga", 0.5, 0.8333, 0.1656], ["Ga", 0.5, 0.3333, 0.1656], ["Ga", 0.6667, 0.6667, 0.1656], ["Ga", 0.8333, 1.0, 0.1656], ["Ga", 0.6667, 0.1667, 0.1656], ["Ga", 0.8333, 0.5, 0.1656], ["Ga", 0.0, 0.8333, 0.1656], ["Ga", 1.0, 0.3333, 0.1656], ["N", 0.0, 0.5, 0.1792], ["N", 0.1667, 0.8333, 0.1792], ["N", 0.0, 0.0, 0.1792], ["N", 0.1667, 0.3333, 0.1792], ["N", 0.3333, 0.6667, 0.1792], ["N", 0.3333, 0.1667, 0.1792], ["N", 0.5, 0.5, 0.1792], ["N", 0.6667, 0.8333, 0.1792], ["N", 0.5, 0.0, 0.1792], ["N", 0.6667, 0.3333, 0.1792], ["N", 0.8333, 0.6667, 0.1792], ["N", 0.8333, 0.1667, 0.1792], ["Ga", 0.0, 0.5, 0.2208], ["Ga", 0.1667, 0.8333, 0.2208], ["Ga", 0.0, 0.0, 0.2208], ["Ga", 0.1667, 0.3333, 0.2208], ["Ga", 0.3333, 0.6667, 0.2208], ["Ga", 0.3333, 0.1667, 0.2208], ["Ga", 0.5, 0.5, 0.2208], ["Ga", 0.6667, 0.8333, 0.2208], ["Ga", 0.5, 0.0, 0.2208], ["Ga", 0.6667, 0.3333, 0.2208], ["Ga", 0.8333, 0.6667, 0.2208], ["Ga", 0.8333, 0.1667, 0.2208], ["N", 0.1667, 0.6667, 0.2344], ["N", 0.3333, 1.0, 0.2344], ["N", 0.1667, 0.1667, 0.2344], ["N", 0.3333, 0.5, 0.2344], ["N", 0.5, 0.8333, 0.2344], ["N", 0.5, 0.3333, 0.2344], ["N", 0.6667, 0.6667, 0.2344], ["N", 0.8333, 1.0, 0.2344], ["N", 0.6667, 0.1667, 0.2344], ["N", 0.8333, 0.5, 0.2344], ["N", 0.0, 0.8333, 0.2344], ["N", 1.0, 0.3333, 0.2344], ["H", 0.3333, 1.0, 0.2561], ["H", 0.1667, 0.1667, 0.2561], ["H", 0.3333, 0.5, 0.2561], ["H", 0.5, 0.8333, 0.2561], ["H", 0.6667, 0.6667, 0.2561], ["H", 0.6667, 0.1667, 0.2561], ["H", 0.8333, 0.5, 0.2561], ["H", 0.0, 0.8333, 0.2561], ["H", 1.0, 0.3333, 0.2561], ["O", 0.6206, 0.0282, 0.9096], ["Y", 0.8194, 0.4847, 0.9366], ["Y", 0.6836, 0.6088, 0.7315], ["O", 0.524, 0.0287, 0.6356], ["Y", 0.7248, 0.567, 0.8684], ["O", 0.3363, 0.9301, 0.8977], ["O", 0.5071, 0.5361, 0.9608], ["Nb", 0.8312, 0.3973, 0.8313], ["O", 0.6742, 0.8729, 0.6348], ["O", 0.7189, 0.9547, 0.6862], ["O", 0.3686, 0.5155, 0.8006], ["O", 0.6425, 0.3538, 0.6345], ["Nb", 0.4003, 0.8414, 0.8318], ["O", 0.3053, 0.1546, 0.9579], ["Y", 0.8694, 0.736, 0.7952], ["N", 0.7663, 0.2262, 0.8101], ["O", 0.708, 0.8239, 0.7297], ["Y", 0.4, 0.8272, 0.927], ["O", 0.159, 0.7194, 0.7437], ["O", 0.4749, 0.4938, 0.6349], ["O", 0.2001, 0.3579, 0.8506], ["N", 0.8211, 0.2034, 0.9646], ["Y", 0.3599, 0.4378, 0.7587], ["Y", 0.3007, 0.2331, 0.8601], ["O", 0.7623, 0.8142, 0.8264], ["N", 0.1941, 0.8056, 0.637], ["Y", 0.8405, 0.8629, 0.662], ["Nb", 0.0776, 0.1522, 0.7784], ["O", 0.3525, 0.1457, 0.6328], ["O", 0.0469, 0.5537, 0.6857], ["O", 0.9054, 0.0738, 0.8482], ["Nb", 0.7396, 0.0386, 0.9402], ["O", 0.2925, 0.3555, 0.9006], ["O", 0.5356, 0.554, 0.8491], ["O", 0.9343, 0.6171, 0.8956], ["N", 0.6355, 0.6262, 0.781], ["Y", 0.9616, 0.5393, 0.7336], ["O", 0.8129, 0.5589, 0.8251], ["O", 0.0452, 0.941, 0.7778], ["O", 0.9517, 0.4578, 0.6332], ["O", 0.3954, 0.731, 0.6807], ["Nb", 0.997, 0.3081, 0.9447], ["N", 0.9611, 0.3864, 0.9094], ["O", 0.5144, 0.7197, 0.9121], ["O", 0.2995, 0.9955, 0.7687], ["N", 0.2475, 0.36, 0.6798], ["O", 0.9729, 0.2173, 0.7012], ["Nb", 0.128, 0.1915, 0.7046], ["Nb", 0.0539, 0.5488, 0.8881], ["N", 0.6729, 0.1919, 0.6785], ["Nb", 0.9409, 0.9213, 0.8569], ["N", 0.731, 0.8858, 0.9607], ["Nb", 0.5519, 0.6569, 0.8115], ["Y", 0.5973, 0.2646, 0.7228], ["O", 0.8283, 0.7908, 0.884], ["N", 0.9309, 0.1356, 0.9231], ["O", 0.5297, 0.972, 0.9614], ["Y", 0.0437, 0.3682, 0.6612], ["Y", 0.8269, 0.5078, 0.6611], ["O", 0.6331, 0.3391, 0.9594], ["Nb", 0.5291, 0.7842, 0.7148], ["Nb", 0.5249, 0.1896, 0.6561], ["N", 0.5138, 0.82, 0.8022], ["Y", 0.1172, 0.897, 0.7367], ["N", 0.8768, 0.0876, 0.7749], ["Nb", 0.8973, 0.2871, 0.7784], ["Nb", 0.2163, 0.7183, 0.6688], ["O", 0.3517, 0.0574, 0.8369], ["Y", 0.1716, 0.4874, 0.8193], ["Y", 0.2233, 0.005, 0.9212], ["O", 0.4022, 0.6476, 0.7411], ["O", 0.5701, 0.986, 0.849], ["Y", 0.5321, 0.1121, 0.8796], ["N", 0.8677, 0.1672, 0.6375], ["N", 0.1098, 0.3384, 0.7805], ["O", 0.4033, 0.1943, 0.8972], ["O", 0.2108, 0.8518, 0.9548], ["N", 0.997, 0.4378, 0.8523], ["N", 0.0528, 0.9985, 0.696], ["Y", 0.7307, 0.0049, 0.8176], ["O", 0.9943, 0.4864, 0.9618], ["O", 0.2168, 0.8541, 0.6929], ["Y", 0.3589, 0.8258, 0.7636], ["O", 0.247, 0.8101, 0.8066], ["O", 0.7602, 0.4791, 0.7072], ["N", 0.8098, 0.2892, 0.7439], ["O", 0.4191, 0.1766, 0.6879], ["Y", 0.7803, 0.0657, 0.7285], ["Y", 0.023, 0.2417, 0.8792], ["N", 0.2569, 0.5659, 0.6394], ["N", 0.1861, 0.1985, 0.7431], ["O", 0.9007, 0.6926, 0.7474], ["O", 0.1652, 0.3441, 0.9627], ["O", 0.23, 0.6234, 0.9052], ["N", 0.8345, 0.6847, 0.6409], ["O", 0.9726, 0.479, 0.7933], ["O", 0.0219, 0.9955, 0.6354], ["O", 0.6436, 0.5026, 0.9109], ["O", 0.6937, 0.3386, 0.8612], ["Nb", 0.3914, 0.535, 0.6642], ["O", 0.5166, 0.3923, 0.7404], ["Y", 0.1891, 0.989, 0.6603], ["Y", 0.3816, 0.5633, 0.8823], ["Y", 0.4416, 0.348, 0.9332], ["N", 0.5368, 0.9447, 0.7299], ["O", 0.1011, 0.061, 0.8796], ["O", 0.2075, 0.1591, 0.8096], ["Y", 0.6774, 0.699, 0.9335], ["Nb", 0.6992, 0.0528, 0.6553], ["N", 0.3246, 0.6718, 0.8486], ["Nb", 0.2136, 0.9796, 0.8075], ["N", 0.0417, 0.8696, 0.8315], ["O", 0.5517, 0.6226, 0.691], ["O", 0.8333, 0.6619, 0.9592]]}, "definitions": "The barrier for holes is the channel's valence edge less the insulator's, and that for electrons is the insulator's conduction edge less the channel's. By our own rule, the glass's valence edge passes over one filled level for every 20 anions, which in oxides usually puts it 0.2 to 0.7 eV under the highest, and with nitrogen can put it further. Its conduction edge passes over up to as many empty levels that are spread over fewer than ten atoms.", "run_times": ["r²SCAN and HSE06 on the channel's crystal (4 atoms): 11 s on 16 vCPUs (Intel Xeon).", "melt, quench and vibrations of the glass with PET-MAD, 6 runs (106 atoms): 1,191 to 1,724 s each on 4 vCPUs (Intel Xeon).", "r²SCAN relaxation of the glass in the DFT code, 6 runs (106 atoms): 295 to 851 s each on 16 vCPUs (AMD EPYC, Intel Xeon).", "levels of the glass in the DFT code, once with HSE06 and twice with dielectric-dependent PBE0, 6 runs (106 atoms): 258 to 482 s each on 16 vCPUs (AMD EPYC, Intel Xeon).", "melt and quench of the insulator on the channel with PET-MAD, 10 runs (282 atoms): 883 to 2,421 s each on 16 vCPUs (AMD EPYC, Intel Xeon).", "r²SCAN relaxation of the stack in the DFT code, 10 runs (372 atoms): 315 to 1,817 s each on 16 vCPUs (AMD EPYC, Intel Xeon)."]}